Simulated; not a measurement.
{"material": "amorphous Si₀.₆Nb₀.₄O₂.₂ on GaN", "family": "amorphous insulators on GaN and silicon carbide", "design": {"channel": "GaN", "host": "Si", "guest": "Nb", "share": 0.4, "nitrogen": 0}, "what": "one cell of amorphous Si₀.₆Nb₀.₄O₂.₂", "formula": "Nb14O77Si21", "method": "Quenched from the melt with the learned potential PET-MAD, which also gave the vibrations, and relaxed with its cell in r²SCAN (our DFT code). The gap with vibrations is from one snapshot, so its difference from the gap at rest is noisy. A gap is at Γ. It passes over one filled level for every 20 anions, and up to as many empty ones that are spread over fewer than ten atoms. The optical permittivity is from r²SCAN in VASP.", "check_against_measurements": {"summary": "Barriers for holes were compared with 18 photoemission values from three groups, mostly of simple oxides on GaN. A change of insulator within one group's values was 0.63 eV off, against 1.03 eV for predicting no change, but among the metal oxides alone it was hardly better than predicting no change. Barriers for electrons failed the same check (1.6 eV off, no better than no change), and oxynitrides, the interface's own dipole and the other properties are unchecked.", "properties": {"barrier for holes": {"bar": "missed, with an error in a change of 0.63 eV, where 0.5 was allowed and predicting no change gives 1.03", "least_change_taken_as_resolved": "0.65 eV"}}, "failed": {"barrier for electrons": "an error in a change of 1.63 eV, against a bar of 0.50 and 1.60 for predicting no change"}}, "known_limit": "Against 12 measured cases on GaN and SiC, ten of this method's conduction edges were within about 0.8 eV, as often high as low. MgO's was about 3 eV too low, and that of an oxide of Al and Ti 1.5 eV too high. So a change in the barrier for electrons between insulators was no better than predicting none.", "caveats": ["By our own rule, a cell is partly crystallised if its cations' strongest Bragg peak is over half a perfect crystal's. Glassy ones have 0.15 to 0.4 of it, and some lie between.", "The hybrid's gaps of these glasses can miss those of real films by about 2 eV either way. Silica's is 9.9 eV against a measured 8.9 (Afanas'ev and Stesmans, 2000), and MgO's barriers on GaN are 2.3 eV for holes and 0.1 for electrons, against a measured 1.2 and 2.8 (Supardan and colleagues, 2019)."], "quench_ps": 13.8, "partly_crystallised": false, "density_g_cm3": 2.853, "optical_permittivity_zz": 2.77, "gap_ev": {"r2scan": 3.952, "hse06": 5.042, "dielectric_dependent_pbe0": 6.867, "dielectric_dependent_pbe0_with_vibrations": 6.76}, "cations": {"Nb": {"anions_around": 5.0, "median_bond_angstrom": 1.928}, "Si": {"anions_around": 4.0, "median_bond_angstrom": 1.62}}, "largest_force_left_ev_angstrom": 0.036, "structure_from_learned_potential": {"lattice_angstrom": [[12.235, 0.0, 0.0], [0.0, 12.235, 0.0], [0.0, 0.0, 12.235]], "sites_fractional": [["Nb", 0.9533, 0.1567, 0.3362], ["O", 0.6142, 0.1099, 0.8141], ["O", 0.9767, 0.5862, 0.8183], ["O", 0.9768, 0.4957, 0.5784], ["O", 0.5327, 0.3296, 0.4713], ["Nb", 0.5354, 0.7693, 0.4335], ["Nb", 0.0332, 0.8605, 0.9734], ["O", 0.6942, 0.4943, 0.7803], ["O", 0.4025, 0.1656, 0.8194], ["O", 0.1606, 0.8153, 0.8975], ["O", 0.7252, 0.1347, 0.0944], ["Si", 0.5346, 0.0365, 0.346], ["Si", 0.288, 0.1084, 0.7847], ["O", 0.6851, 0.7426, 0.4572], ["O", 0.8238, 0.2135, 0.2754], ["O", 0.9469, 0.4426, 0.9623], ["O", 0.8264, 0.111, 0.6759], ["O", 0.4695, 0.463, 0.6377], ["O", 0.0878, 0.32, 0.6367], ["Nb", 0.231, 0.475, 0.1111], ["O", 0.4188, 0.0448, 0.2809], ["O", 0.2902, 0.3663, 0.7073], ["Nb", 0.1729, 0.296, 0.326], ["Si", 0.7677, 0.2445, 0.1572], ["O", 0.4882, 0.5452, 0.9021], ["O", 0.954, 0.7919, 0.8546], ["O", 0.0371, 0.2863, 0.2391], ["O", 0.9173, 0.3875, 0.752], ["O", 0.7919, 0.785, 0.0384], ["O", 0.8629, 0.6129, 0.4468], ["Si", 0.6801, 0.0257, 0.1553], ["Si", 0.3425, 0.4819, 0.6718], ["O", 0.3321, 0.8452, 0.7305], ["O", 0.7003, 0.2039, 0.5272], ["O", 0.5237, 0.2105, 0.6485], ["Si", 0.9419, 0.6211, 0.5527], ["Nb", 0.7431, 0.6352, 0.3531], ["O", 0.2744, 0.5284, 0.5681], ["Si", 0.8988, 0.6893, 0.7899], ["O", 0.8882, 0.2937, 0.5616], ["O", 0.1914, 0.2005, 0.7863], ["O", 0.4884, 0.7589, 0.1121], ["Si", 0.9665, 0.374, 0.6292], ["Nb", 0.5187, 0.4884, 0.4885], ["O", 0.2155, 0.6372, 0.3954], ["O", 0.4946, 0.6437, 0.5166], ["Nb", 0.3057, 0.8577, 0.8773], ["Si", 0.528, 0.8547, 0.0265], ["Si", 0.6571, 0.4644, 0.153], ["Si", 0.271, 0.5262, 0.4373], ["O", 0.8708, 0.2903, 0.0896], ["Si", 0.3032, 0.0638, 0.3391], ["O", 0.6049, 0.793, 0.9375], ["O", 0.1085, 0.8122, 0.3412], ["Si", 0.1477, 0.7381, 0.447], ["Si", 0.5225, 0.2011, 0.7801], ["Nb", 0.0033, 0.3758, 0.0899], ["O", 0.206, 0.0153, 0.2628], ["Si", 0.8314, 0.8272, 0.1576], ["O", 0.0835, 0.507, 0.144], ["O", 0.2851, 0.1955, 0.3502], ["O", 0.7804, 0.9452, 0.1864], ["O", 0.349, 0.7093, 0.9261], ["O", 0.1136, 0.4112, 0.8247], ["O", 0.4523, 0.862, 0.5439], ["O", 0.2585, 0.3556, 0.2008], ["O", 0.3248, 0.5694, 0.7675], ["O", 0.5246, 0.1117, 0.4542], ["O", 0.9634, 0.8447, 0.1359], ["O", 0.5347, 0.5151, 0.1722], ["O", 0.775, 0.6985, 0.8398], ["O", 0.8112, 0.7423, 0.2553], ["O", 0.3929, 0.5023, 0.387], ["O", 0.6277, 0.0795, 0.2639], ["Si", 0.9889, 0.4571, 0.8392], ["O", 0.9896, 0.0324, 0.2604], ["O", 0.4076, 0.7391, 0.3295], ["O", 0.7643, 0.9174, 0.867], ["O", 0.5581, 0.3108, 0.8451], ["O", 0.743, 0.5298, 0.2315], ["O", 0.6713, 0.3329, 0.1768], ["O", 0.8827, 0.108, 0.4638], ["O", 0.3018, 0.0511, 0.6647], ["O", 0.4243, 0.9079, 0.9685], ["O", 0.6842, 0.4733, 0.0221], ["O", 0.1887, 0.425, 0.4038], ["O", 0.0131, 0.9959, 0.9506], ["O", 0.5898, 0.6739, 0.3003], ["O", 0.3132, 0.5842, 0.1773], ["O", 0.5621, 0.911, 0.3692], ["Nb", 0.096, 0.9135, 0.2273], ["Si", 0.5689, 0.2149, 0.5245], ["O", 0.2968, 0.0039, 0.4546], ["O", 0.0455, 0.6918, 0.5131], ["O", 0.1552, 0.8729, 0.0995], ["O", 0.5951, 0.9526, 0.0857], ["Nb", 0.6113, 0.4528, 0.8841], ["O", 0.2614, 0.0102, 0.8679], ["Si", 0.3625, 0.5844, 0.8928], ["Nb", 0.3211, 0.9163, 0.5833], ["Si", 0.7354, 0.7975, 0.9184], ["Nb", 0.4565, 0.6518, 0.215], ["O", 0.1264, 0.3289, 0.0344], ["O", 0.289, 0.5014, 0.9702], ["O", 0.8911, 0.6864, 0.657], ["O", 0.0792, 0.2044, 0.4151], ["Nb", 0.7228, 0.018, 0.7539], ["O", 0.6593, 0.9437, 0.6552], ["O", 0.6569, 0.5169, 0.4406], ["Si", 0.8233, 0.1781, 0.5617], ["Si", 0.1702, 0.3228, 0.7414], ["O", 0.2159, 0.8136, 0.5307]]}, "structure_after_r2scan": {"lattice_angstrom": [[12.556, 0.016, 0.155], [0.016, 11.923, -0.322], [0.155, -0.322, 12.151]], "sites_fractional": [["Nb", 0.9536, 0.1614, 0.3336], ["O", 0.6006, 0.1027, 0.8047], ["O", 0.9864, 0.603, 0.8251], ["O", 0.9668, 0.4819, 0.5775], ["O", 0.5552, 0.3369, 0.4769], ["Nb", 0.5452, 0.778, 0.4365], ["Nb", 0.0344, 0.8645, 0.9705], ["O", 0.6735, 0.4998, 0.7629], ["O", 0.3979, 0.1782, 0.8224], ["O", 0.1582, 0.8252, 0.8866], ["O", 0.7341, 0.1301, 0.0895], ["Si", 0.5298, 0.0398, 0.3428], ["Si", 0.2866, 0.1159, 0.7934], ["O", 0.6914, 0.7506, 0.4595], ["O", 0.8304, 0.2201, 0.2686], ["O", 0.9635, 0.4646, 0.9786], ["O", 0.8161, 0.0885, 0.6717], ["O", 0.4569, 0.4665, 0.6326], ["O", 0.0706, 0.3057, 0.6467], ["Nb", 0.2403, 0.4703, 0.1175], ["O", 0.4156, 0.0243, 0.2833], ["O", 0.273, 0.367, 0.6818], ["Nb", 0.1741, 0.2914, 0.3231], ["Si", 0.7812, 0.2451, 0.1477], ["O", 0.4786, 0.5502, 0.9044], ["O", 0.9489, 0.8138, 0.8469], ["O", 0.043, 0.2855, 0.236], ["O", 0.9164, 0.4004, 0.7699], ["O", 0.7852, 0.7846, 0.0418], ["O", 0.8653, 0.6073, 0.444], ["Si", 0.6784, 0.0284, 0.1528], ["Si", 0.3326, 0.4856, 0.666], ["O", 0.3325, 0.8428, 0.7312], ["O", 0.6937, 0.1818, 0.5308], ["O", 0.5183, 0.2181, 0.6502], ["Si", 0.9432, 0.6104, 0.5482], ["Nb", 0.7488, 0.6378, 0.353], ["O", 0.2743, 0.5484, 0.5685], ["Si", 0.9043, 0.6979, 0.7884], ["O", 0.8689, 0.2862, 0.587], ["O", 0.1912, 0.2083, 0.7935], ["O", 0.486, 0.7637, 0.113], ["Si", 0.9552, 0.3679, 0.6434], ["Nb", 0.5233, 0.4961, 0.4896], ["O", 0.2252, 0.6381, 0.387], ["O", 0.5089, 0.6542, 0.5262], ["Nb", 0.305, 0.8608, 0.8779], ["Si", 0.5278, 0.8518, 0.0218], ["Si", 0.668, 0.4698, 0.1411], ["Si", 0.2788, 0.5302, 0.437], ["O", 0.8848, 0.2859, 0.0794], ["Si", 0.2989, 0.0472, 0.3368], ["O", 0.6054, 0.7769, 0.9369], ["O", 0.0992, 0.8035, 0.3453], ["Si", 0.1458, 0.7316, 0.446], ["Si", 0.5174, 0.2032, 0.7811], ["Nb", 0.0139, 0.3741, 0.0913], ["O", 0.21, 0.9906, 0.2569], ["Si", 0.8291, 0.8305, 0.1602], ["O", 0.0992, 0.5034, 0.1585], ["O", 0.2765, 0.1825, 0.3433], ["O", 0.7725, 0.9494, 0.1949], ["O", 0.3334, 0.7117, 0.9372], ["O", 0.1147, 0.423, 0.8234], ["O", 0.4464, 0.873, 0.5404], ["O", 0.2605, 0.3424, 0.1956], ["O", 0.3151, 0.5662, 0.7738], ["O", 0.5104, 0.1233, 0.45], ["O", 0.957, 0.848, 0.1326], ["O", 0.5469, 0.5159, 0.1695], ["O", 0.7836, 0.6939, 0.8404], ["O", 0.8168, 0.7479, 0.2593], ["O", 0.4011, 0.502, 0.3933], ["O", 0.6136, 0.0901, 0.2557], ["Si", 0.9954, 0.4724, 0.8506], ["O", 0.9989, 0.0326, 0.2591], ["O", 0.4188, 0.7393, 0.3392], ["O", 0.7515, 0.916, 0.8709], ["O", 0.5584, 0.3137, 0.8509], ["O", 0.7515, 0.5357, 0.2208], ["O", 0.6857, 0.3364, 0.1592], ["O", 0.8811, 0.1084, 0.4582], ["O", 0.2978, 0.0522, 0.6712], ["O", 0.4312, 0.9062, 0.9606], ["O", 0.6885, 0.4848, 0.0089], ["O", 0.2016, 0.4226, 0.4059], ["O", 0.0288, 0.0069, 0.9732], ["O", 0.5996, 0.6859, 0.2959], ["O", 0.3305, 0.5761, 0.1831], ["O", 0.5744, 0.9201, 0.3738], ["Nb", 0.0924, 0.898, 0.2269], ["Si", 0.5696, 0.2168, 0.5274], ["O", 0.2849, 0.9994, 0.4561], ["O", 0.0514, 0.6689, 0.5075], ["O", 0.1476, 0.8413, 0.0983], ["O", 0.5988, 0.9514, 0.079], ["Nb", 0.6048, 0.4637, 0.8785], ["O", 0.2661, 0.0192, 0.879], ["Si", 0.3539, 0.5838, 0.8982], ["Nb", 0.3139, 0.9156, 0.5835], ["Si", 0.7327, 0.7929, 0.9217], ["Nb", 0.468, 0.6544, 0.2153], ["O", 0.1294, 0.3228, 0.0255], ["O", 0.2868, 0.4949, 0.9723], ["O", 0.8985, 0.6856, 0.6552], ["O", 0.0724, 0.2147, 0.4161], ["Nb", 0.7102, 0.0036, 0.7513], ["O", 0.653, 0.915, 0.6557], ["O", 0.6573, 0.5245, 0.4287], ["Si", 0.8146, 0.1647, 0.565], ["Si", 0.163, 0.3244, 0.7379], ["O", 0.2062, 0.8112, 0.536]]}, "run_times": ["r²SCAN and HSE06 on the channel's crystal in our DFT code (4 atoms): 11 s on 16 vCPUs (Intel Xeon).", "melt, quench and vibrations of the glass with PET-MAD, 6 runs (112 atoms): 2,250 to 2,415 s each on 4 vCPUs (AMD EPYC).", "r²SCAN relaxation of the glass in our DFT code, 6 runs (112 atoms): 151 to 645 s each on 16 vCPUs (AMD EPYC, Intel Xeon).", "levels of the glass in our DFT code, once with HSE06 and twice with dielectric-dependent PBE0, 6 runs (112 atoms): 336 to 1,456 s each on 16 vCPUs (AMD EPYC, Intel Xeon).", "melt and quench of the insulator on the channel with PET-MAD, 10 runs (289 atoms): 721 to 1,954 s each on 16 vCPUs (AMD EPYC, Intel Xeon).", "r²SCAN relaxation of the stack in our DFT code, 10 runs (379 atoms): 291 to 763 s each on 16 vCPUs (AMD EPYC, Intel Xeon)."]}